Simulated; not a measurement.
{"formula": "Y6ScIn", "space_group": "P4/mmm", "property": "a calculation that gave no result", "of": {"calculation": "the spins' linear response", "settings": {"transition": "Néel", "functional": "r2SCAN"}}, "method": {"name": "the spins' linear response, for the crystal as relaxed in r²SCAN", "program": "dft"}, "notes": ["The remaining notes are on the crystal's structure and ground state.", "r²SCAN can give a metal moments that are too large, or that the real one lacks, and can choose the wrong order."], "structure": {"cell": {"a": 4.927, "c": 9.937}, "sites": [["Y", "1a", 0, 0, 0], ["Y", "1b", 0, 0, 0.5], ["Y", "4i", 0, 0.5, 0.2532], ["Sc", "1c", 0.5, 0.5, 0], ["In", "1d", 0.5, 0.5, 0.5]], "relaxed_in": "r²SCAN", "starting_structure": "a calculated one from the Alexandria database"}, "ground_state": {"method": "r²SCAN", "program": "dft", "energy_above_hull_meV_per_atom": 64, "magnetic_order": "antiferromagnetic"}, "notes_on_the_results": {"notes": ["The calculation in r²SCAN gave no ordering temperature. The response couldn't be completed, as happens where a moment dies on the finer mesh or the state is unstable, so there are no values."]}, "run_times": {"this_calculation": ["r²SCAN single point (16 atoms, 32 k-points, spin-polarised, light settings): 27 s on 4 vCPUs (AMD EPYC).", "r²SCAN single point with exchange couplings, stopped by an error (16 atoms, 243 k-points, spin-polarised): 92 s on 16 vCPUs (AMD EPYC).", "Together these used 26 vCPU-minutes."]}}